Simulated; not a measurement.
{"formula": "Y3O", "space_group": "P6_322", "property": "Bader charges", "method": {"name": "r²SCAN, with Bader's analysis of the density", "program": "our DFT code", "known_error": "In our tests on over 100 crystals, our DFT code's and VASP's mean charges of an element differed by 0.01 e in the median, and by about 0.3 e at most, in perchlorates, where our DFT code's match a calculation with all the electrons."}, "notes": ["A Bader charge is not an oxidation state: in a salt it's usually smaller, and in an alloy it also counts how the atoms share the space.", "Our own script averages the atoms' charges, and gives any maximum of the density on a bond between two like atoms of a non-metal or metalloid to those atoms.", "Electrons between the atoms, as in an electride, count as an atom's unless the density has a maximum there.", "The remaining notes are on the crystal's structure and ground state.", "r²SCAN can give a metal moments that are too large, or that the real one lacks, and can choose the wrong order."], "structure": {"cell": {"a": 6.138, "c": 5.734}, "sites": [["Y", "6g", 0.3501, 0, 0], ["O", "2c", "1/3", "2/3", 0.25]], "relaxed_in": "r²SCAN", "starting_structure": "a calculated one from the Alexandria database"}, "values": {"mean_charges_e": {"Y": 0.52, "O": -1.57}, "mean_basin_volumes_Å3": {"Y": 26.6, "O": 13.8}}, "ground_state": {"method": "r²SCAN", "program": "our DFT code", "energy_above_hull_meV_per_atom": 94, "magnetic_order": "antiferromagnetic"}, "run_times": {"this_property": ["Our DFT code, r²SCAN single point with Bader charges (16 atoms, 320 k-points, spin-polarised): 64 s on 16 vCPUs (AMD EPYC)."]}}